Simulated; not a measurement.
{"formula": "NiPd14Te", "space_group": "Amm2", "property": "relaxed structure and formation energy", "method": {"name": "r²SCAN", "program": "dft", "known_error": "On magnetic metals in our tests, it missed measured formation enthalpies by 0.08 eV per atom and volumes by 2% on average. Its competing phases and elements may have used any of our builds. Put on one zero, their energies agreed within 0.13 meV per atom in nine of ten, but about one magnetic run in fifty ended in another state."}, "notes": ["A learned potential took the relaxation's first steps, and DFT finished it. No distortion of lower symmetry was looked for, except any that an order of spins or orbitals brings, so the crystal may be unstable against one.", "The values with spin–orbit coupling rest on a further run, with no atom moved and the spins started along c. All the others leave it out.", "The hull is built from a list of measured and predicted phases of these elements, in the same method. Most of those were relaxed by a learned potential and then loosely by DFT, which in a few left the potential's cell as it was.", "In our tests the cohesive energies of 22 transition metals missed by 0.4 eV per atom on average, and a compound carries its elements' errors in proportion.", "The states at the Fermi level are averaged over about 0.1 eV.", "A label such as Pd1 counts that element's sites, in the structure's order.", "The formation energy is relative to ferromagnetic fcc Ni, fcc Pd (ferromagnetic in r²SCAN, unlike the real metal; the moments lower that metal by about 10 meV per Pd atom) and trigonal Te.", "Our list of phases has no other structure of this formula, so none was compared.", "r²SCAN can give a metal moments that are too large, or that the real one lacks, and can choose the wrong order."], "structure": {"cell": {"a": 9.083, "b": 5.602, "c": 9.504}, "sites": [["Ni", "2a", 0, 0, 0], ["Pd", "2b", 0.5, 0, 0.1493], ["Pd", "2b", 0.5, 0, 0.6518], ["Pd", "4c", 0.2499, 0, 0.826], ["Pd", "4c", 0.2558, 0, 0.3227], ["Pd", "4d", 0, 0.2485, 0.2569], ["Pd", "4e", 0.5, 0.2496, 0.9019], ["Pd", "8f", 0.2441, 0.248, 0.0737], ["Te", "2a", 0, 0, 0.504]], "relaxed_in": "r²SCAN", "before_relaxation": {"source": "a calculated one from the Alexandria database", "space_group": "Amm2", "cell": {"a": 9.166, "b": 5.641, "c": 9.642}, "sites": [["Ni", "2a", 0, 0, 0], ["Pd", "2b", 0.5, 0, 0.1539], ["Pd", "2b", 0.5, 0, 0.6561], ["Pd", "4c", 0.2488, 0, 0.8289], ["Pd", "4c", 0.2546, 0, 0.3256], ["Pd", "4d", 0, 0.2489, 0.2558], ["Pd", "4e", 0.5, 0.2495, 0.9063], ["Pd", "8f", 0.2441, 0.2478, 0.0764], ["Te", "2a", 0, 0, 0.5026]]}}, "values": {"formation_energy_eV_per_atom": -0.034, "energy_above_hull_meV_per_atom": 49, "cohesive_energy_eV_per_atom": 4.05, "band_gap_eV": 0.0, "states_at_fermi_level_per_eV_per_atom": 1.2, "unenhanced_sommerfeld_coefficient_mJ_per_K2_per_mol_of_atoms": 2.83, "density_g_per_cm3": 11.51, "volume_Å3_per_atom": 15.11, "magnetic_order": "ferromagnetic", "kind_of_order_is_decided_in_this_method": true, "net_moment_μB_per_formula_unit": 3.86, "formation_energy_with_spin_orbit_eV_per_atom": -0.032, "band_gap_with_spin_orbit_eV": 0.0, "states_at_fermi_level_with_spin_orbit_per_eV_per_atom": 1.23, "dimensions_of_bonding": 3, "is_polar": true, "nearest_neighbours_Å": {"Ni–Pd": 2.71, "Pd–Te": 2.71, "Pd–Pd": 2.73}, "neighbours": {"Ni": "10 Pd (6 at 2.71 and 4 at 2.81 Å) and 2 Te at 2.80 Å", "Pd1, Pd2 and Pd6": "12 Pd at 2.73 to 2.84 Å [anticuboctahedron]", "Pd3": "11 Pd at 2.73 to 2.81 Å and 1 Ni at 2.81 Å [cuboctahedron]", "Pd4": "11 Pd at 2.73 to 2.80 Å and 1 Te at 2.89 Å", "Pd5": "2 Ni at 2.71 and 2.81 Å, 2 Te at 2.73 and 2.79 Å and 8 Pd (2 at 2.75, 3 at 2.78 and 3 at 2.82 Å)", "Pd7": "1 Ni at 2.71 Å, 1 Te at 2.71 Å and 10 Pd at 2.73 to 2.84 Å", "Te": "10 Pd at 2.71 to 2.89 Å and 2 Ni at 2.80 Å [TePd₁₀Ni₂ anticuboctahedron]"}, "lowest_mixture_of_other_formulas": [{"formula": "Pd5Te", "space_group": "C2/m", "share_of_atoms": 0.375, "formation_energy_eV_per_atom": -0.208, "structure_is_by_analogy": true}, {"formula": "Pd", "share_of_atoms": 0.375}, {"formula": "NiPd3", "space_group": "P4/mmm", "share_of_atoms": 0.25, "formation_energy_eV_per_atom": -0.023, "structure_is_by_analogy": true}], "energy_above_that_mixture_meV_per_atom": 49}, "run_times": {"relaxation_and_ground_state": ["The learned potential PET-OMat, first guess at the structure, which DFT may not use (16 atoms): 8 s on 4 vCPUs (Intel Xeon).", "r²SCAN single point, 2 runs (16 atoms): 56 s (144 k-points, light settings) and 64 s (48 k-points, spin-polarised) on 4 vCPUs (Intel Xeon).", "r²SCAN single point, 14 runs (spin-polarised): from 24 s (16 atoms, 144 k-points, light settings) to 20 min (64 atoms, 240 k-points) on 16 vCPUs (Intel Xeon), summing to 56 min.", "r²SCAN relaxation (16 atoms, 180 k-points, spin-polarised, 6 steps): 68 s on 16 vCPUs (Intel Xeon).", "r²SCAN single point with band energies (16 atoms, 960 k-points, bands at 154 k-points, spin-polarised): 2.0 min on 16 vCPUs (AMD EPYC).", "r²SCAN single point with density of states (16 atoms, 90 k-points, 720-point k-mesh for the density of states, spin-polarised): 47 s on 16 vCPUs (AMD EPYC).", "r²SCAN+SOC single point with density of states (16 atoms, 90 k-points, 720-point k-mesh for the density of states): 4.8 min on 16 vCPUs (Intel Xeon).", "Together these used 17 vCPU-hours."]}}